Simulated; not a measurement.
{"formula": "NaRuBr6", "space_group": "P4_2/m", "property": "relaxed structure and formation energy", "method": {"name": "r²SCAN+rVV10", "program": "dft"}, "notes": ["The hull is built from a list of measured and predicted phases of these elements, in the same method. Most of those were relaxed by a learned potential and then loosely by DFT, which in a few left the potential's cell as it was.", "In our tests the cohesive energies of 22 transition metals missed by 0.4 eV per atom on average, and a compound carries its elements' errors in proportion.", "A label such as Br1 counts that element's sites, in the structure's order.", "The formation energy is relative to bcc Na, hcp Ru and solid Br₂.", "Our list of phases has no other structure of this formula, so none was compared.", "Its gap is called direct or indirect in the zone of the magnetic cell, which is twice as large as the crystal's primitive cell and folds its bands.", "Without a U, the gap in r²SCAN+rVV10 of a compound with moments on an open d shell can be several times too narrow.", "The calculation leaves out spin–orbit coupling, which is strong on Ru, and can change or remove the moments, and with them the order and any gap.", "r²SCAN+rVV10 can choose the wrong magnetic order, or give one to a crystal that really has none."], "structure": {"cell": {"a": 6.399, "c": 11.134}, "sites": [["Na", "2e", 0, 0, 0.25], ["Ru", "2c", 0, 0.5, 0], ["Br", "4j", 0.2184, 0.1826, 0], ["Br", "8k", 0.2323, 0.6492, 0.1556]], "relaxed_in": "r²SCAN+rVV10", "before_relaxation": {"source": "a calculated one, made by putting other elements into a structure from the Materials Project or the Crystallography Open Database and relaxing it with the learned potential PET-OMat", "space_group": "P4_2/m", "cell": {"a": 6.799, "c": 11.252}, "sites": [["Na", "2e", 0, 0, 0.25], ["Ru", "2c", 0, 0.5, 0], ["Br", "4j", 0.2055, 0.1984, 0], ["Br", "8k", 0.216, 0.6442, 0.156]]}}, "values": {"formation_energy_eV_per_atom": -0.642, "energy_above_hull_meV_per_atom": 23, "cohesive_energy_eV_per_atom": 2.73, "band_gap_eV": 0.53, "gap_is_direct": false, "least_direct_gap_eV": 0.55, "density_g_per_cm3": 4.4, "volume_Å3_per_atom": 28.49, "magnetic_order": "antiferromagnetic", "kind_of_order_is_decided_in_this_method": true, "net_moment_μB_per_formula_unit": 0.0, "dimensions_of_bonding": 3, "is_polar": false, "nearest_neighbours_Å": {"Ru–Br": 2.47, "Na–Br": 2.89}, "neighbours": {"Na": "8 Br (4 at 2.89 and 4 at 3.33 Å) [NaBr₈ triangular dodecahedron]", "Ru": "6 Br at 2.47 Å [RuBr₆ octahedron]", "Br1": "1 Ru at 2.47 Å and 2 Na at 3.33 Å", "Br2": "1 Ru at 2.47 Å and 1 Na at 2.89 Å"}, "lowest_mixture_of_other_formulas": [{"formula": "RuBr4", "space_group": "Pbca", "share_of_atoms": 0.625, "formation_energy_eV_per_atom": -0.344, "structure_is_by_analogy": true}, {"formula": "NaBr", "space_group": "Fm-3m", "share_of_atoms": 0.25, "formation_energy_eV_per_atom": -1.8, "structure_is_from": "the Materials Project"}, {"formula": "Br2", "share_of_atoms": 0.125}], "energy_above_that_mixture_meV_per_atom": 23}, "notes_on_the_results": {"notes": ["DFT reaches this structure both by itself and after a learned potential has taken the relaxation's first steps. No distortion of lower symmetry was looked for, except any that an order of spins or orbitals brings, so the crystal may be unstable against one.", "Through its 8 Br, Na shares edges with 2 Na and 4 Ru. Through its 6 Br, Ru shares edges with 4 Na."], "on_the_method": {"known_error": "On compounds with a large volume per atom in our tests, it missed measured formation enthalpies by 0.06 eV per atom and volumes by 1.7% on average. Its competing phases and elements may have used any of our builds. Put on one zero, their energies agreed within 0.13 meV per atom in nine of ten, but about one magnetic run in fifty ended in another state."}}, "run_times": {"relaxation_and_ground_state": ["The learned potential PET-MAD, first guess at the structure, which DFT may not use (16 atoms): 9 s on 4 vCPUs (Intel Xeon).", "r²SCAN+rVV10 single point, 3 runs (16 atoms): from 12 s (75 k-points, light settings) to 24 s (16 k-points, spin-polarised) on 4 vCPUs (Intel Xeon), summing to 57 s.", "r²SCAN+rVV10 single point, 11 runs (spin-polarised): from 11 s (16 atoms, 75 k-points, light settings) to 36 s (64 atoms, 16 k-points, light settings) on 16 vCPUs (Intel Xeon), summing to 3.7 min.", "r²SCAN+rVV10 relaxation, 3 runs (16 atoms, spin-polarised): from 9 s (18 k-points, 2 steps) to 27 s (100 k-points, 6 steps) on 16 vCPUs (Intel Xeon), summing to 47 s.", "r²SCAN+rVV10 single point with band energies, 2 runs (32 atoms, 48 k-points, spin-polarised): 82 s (bands at 72 k-points) and 83 s (bands at 20 k-points) on 16 vCPUs (Intel Xeon).", "Together these used 2.0 vCPU-hours."]}}